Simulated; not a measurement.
{"formula": "PdIn6", "space_group": "P4/mmm", "property": "Bader charges", "method": {"name": "r²SCAN, with Bader's analysis of the density", "program": "our DFT code", "known_error": "In our tests on over 100 crystals, our DFT code's and VASP's mean charges of an element differed by 0.01 e in the median, and by about 0.3 e at most, in perchlorates, where our DFT code's match a calculation with all the electrons."}, "notes": ["Sites are numbered by element in the order of the structure's list, and are given only where an element's atoms differ by 0.05 e or more.", "A Bader charge is not an oxidation state: in a salt it's usually smaller, and in an alloy it also counts how the atoms share the space.", "Our own script averages the atoms' charges, and gives any maximum of the density on a bond between two like atoms of a non-metal or metalloid to those atoms.", "Electrons between the atoms, as in an electride, count as an atom's unless the density has a maximum there."], "structure": {"cell": {"a": 4.501, "c": 8.479}, "sites": [["Pd", "1a", 0, 0, 0], ["In", "1b", 0, 0, 0.5], ["In", "1d", 0.5, 0.5, 0.5], ["In", "4i", 0, 0.5, 0.1943]], "relaxed_in": "r²SCAN", "starting_structure": "a calculated one from the Alexandria database"}, "values": {"mean_charges_e": {"Pd": -0.81, "In": 0.14}, "charges_of_unlike_sites_e": {"In1": 0.05, "In2": -0.02, "In3": 0.2}, "mean_basin_volumes_Å3": {"Pd": 21.7, "In": 25.0}}, "ground_state": {"method": "r²SCAN", "program": "our DFT code", "energy_above_hull_meV_per_atom": 73, "magnetic_order": "none"}, "run_times": {"this_property": ["Our DFT code, r²SCAN single point with Bader charges (7 atoms, 512 k-points): 17 s on 4 vCPUs (AMD EPYC)."]}}